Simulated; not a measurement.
{"formula": "CuIr2O6", "space_group": "P4_2/mnm", "property": "surface energy and work function", "of": {"face": "(1 0 1)", "terminations": ["Cu, with O at 0.13 Å beneath it as cut", "O, with O at 1.10 Å and Ir at 1.21 Å beneath it as cut"]}, "method": {"name": "r²SCAN on a slab", "program": "dft", "known_error": "In our r²SCAN tests on four faces of Fe and Ni, work functions were 0.25 to 1.0 eV too low, and Fe's mean surface energy matched measurement; other magnets' are untested."}, "notes": ["The slab was started in the crystal's magnetic order, and no other was tried at the face.", "The surface stress is rough: in our test on one face of a metal, it went from 0.8 to 1.9 N/m with the mesh and the thickness.", "The moments are sizes, for each element's outermost atoms, however deep those lie. Each is within a sphere whose radius is about 0.4 of its atom's shortest bond, so a change in that bond at the face changes the value by that alone.", "The cut breaks 13.0 Cu–O (1.96 to 2.01 Å) and 8.6 Ir–O (1.97 Å) bonds per nm², for the two new faces together.", "The slab's two sides differ, so its energy and stress are their means, and any pair of numbers is in the order of the terminations.", "The slab is bare and stoichiometric. A learned potential (PET-OMat) chose its cut and starting positions, from which r²SCAN relaxed it, with its middle held. A reconstruction may have been missed, and no other thickness was tried.", "The values leave out spin–orbit coupling.", "The remaining notes are on the crystal's structure and ground state.", "Without a U, r²SCAN can turn an insulating oxide or halide with moments into a metal.", "r²SCAN can give a metal moments that are too large, or that the real one lacks, and can choose the wrong order."], "caution": "Some of these results are doubtful; see the notes after them.", "structure": {"cell": {"a": 4.479, "c": 9.284}, "sites": [["Cu", "2a", 0, 0, 0], ["Ir", "4e", 0, 0, 0.3327], ["O", "4f", 0.3095, 0.3095, 0], ["O", "8j", 0.3028, 0.3028, 0.3314]], "relaxed_in": "r²SCAN", "starting_structure": "a guess, made by putting other elements into another crystal's structure, and relaxing or resizing it with learned potentials", "slab": {"atoms": 72, "thickness_A": 16.1, "surface_cell": {"a": 4.5, "b": 10.29, "gamma": 90.0}}}, "values": {"mean_surface_energy_J_per_m2": 1.65, "work_function_eV": [5.7, 7.04], "mean_tensile_surface_stress_averaged_over_directions_N_per_m": 0.0, "outer_atoms_move_out_from_slab_middle_A": [{"Cu": -0.5}, {"O": 0.55}], "moment_within_spheres_of_topmost_atoms_μB": [{"Cu": 0.19}, {"Cu": 0.71}], "their_moment_within_spheres_in_the_crystal_μB": [{"Cu": 0.79}, {"Cu": 0.79}]}, "ground_state": {"method": "r²SCAN", "program": "dft", "energy_above_hull_meV_per_atom": 0, "magnetic_order": "antiferromagnetic"}, "notes_on_the_results": {"notes": ["Relaxing moves O atoms by up to 1.6 Å, so the values are of a face that has rearranged, and may no longer end as it was cut.", "Another cut of this face gives 1.58 J/m².", "The remaining notes are on the crystal's structure and ground state.", "In its magnetic order, a distortion strains the crystal by up to 0.4% and shifts atoms by up to 0.03 Å, which is averaged out in the structure that is given."]}, "run_times": {"this_property": ["The learned potential PET-OMat, first guess at the structure, which DFT may not use (36 atoms): 11 s on 4 vCPUs (AMD EPYC).", "The learned potential PET-OMat, screening and relaxations of candidate slabs, 5 runs: from 7 s (at most 96 atoms) to 5.8 min (at most 141 atoms, 3 faces) on 16 vCPUs (AMD EPYC), summing to 15 min.", "r²SCAN relaxation in a fixed cell, 5 runs (spin-polarised, cell with vacuum): from 12 min (108 atoms, 20 k-points, 7 steps) to 25 min (72 atoms, 36 k-points, 13 steps) on 16 vCPUs (AMD EPYC), summing to 85 min.", "r²SCAN single point, 8 runs (spin-polarised): from 1.8 min (36 atoms, 630 k-points) to 15 min (108 atoms, 42 k-points, cell with vacuum) on 16 vCPUs (AMD EPYC), summing to 71 min.", "Together these used 46 vCPU-hours.", "These runs were for 5 cuts of its faces together."]}}